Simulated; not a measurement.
{"formula": "Ba2(BO3)I", "space_group": "P-3m1", "property": "spin–orbit splittings at the band edges", "method": {"name": "r²SCAN with spin–orbit coupling", "program": "dft", "known_error": "In our tests on 11 semiconductors with no atom heavier than tellurium, r²SCAN's split-off energies were typically 5% under the measured ones (in Carrier and Wei, arXiv:cond-mat/0403409), while its gaps are usually too narrow, and its spin splittings have had only one test against measurement (Sakano et al., arXiv:1205.3005)."}, "notes": ["The bands, and so the gap, were made self-consistent with spin–orbit coupling, with no atom moved.", "The crystal has an inversion, which with time reversal keeps every level twofold, so no band's spins are split.", "The remaining notes are on the crystal's structure and ground state.", "The gap in r²SCAN is typically 20 to 30% too narrow, by our tests."], "structure": {"cell": {"a": 5.567, "c": 11.905}, "sites": [["Ba", "2d", "1/3", "2/3", 0.0684], ["Ba", "2d", "1/3", "2/3", 0.7242], ["B", "2c", 0, 0, 0.1223], ["O", "6i", 0.1441, 0.8559, 0.8781], ["I", "2d", "1/3", "2/3", 0.387]], "relaxed_in": "r²SCAN", "starting_structure": "a guess, made by putting other elements into another crystal's structure, and relaxing or resizing it with learned potentials"}, "values": {"r²SCAN_gap_without_the_coupling_eV": 4.36, "r²SCAN_gap_with_the_coupling_eV": 4.36, "valence_top_at": "Γ", "conduction_bottom_at": "Γ", "valence_spin_splitting_meV": 0, "valence_spin_splitting_coefficient_α_eV_Å": 0, "conduction_spin_splitting_meV": 0, "conduction_spin_splitting_coefficient_α_eV_Å": 0}, "ground_state": {"method": "r²SCAN", "program": "dft", "energy_above_hull_meV_per_atom": 0, "magnetic_order": "none"}, "notes_on_the_results": {"notes": ["Without the coupling, neither edge is a threefold level that lies clear of the other bands, so no split-off energy is given."]}, "run_times": {"this_property": ["r²SCAN+SOC single point with band energies (14 atoms, 36 k-points, with a search for the band edges over many further k-points): 9 s on 16 vCPUs (AMD EPYC)."]}}